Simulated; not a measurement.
{"subject": "InGaZnO₄ with Si on 25% of the In sites (3.1×10²¹ cm⁻³)", "series": ["Dopants on 25% of the In sites of InGaZnO₄ (3.1×10²¹ cm⁻³)", "Si on In in InGaZnO₄"], "host": {"name": "InGaZnO₄", "space_group": "R3m", "conventional_vectors_ang": {"a": [-1.655, 2.867, 0.0], "b": [3.311, 0.0, 0.0], "c": [0.0, 0.0, -25.765]}, "about": "Its lattice was relaxed beforehand in our DFT code, with r²SCAN. It's a crystal with its Ga and Zn in separate layers. Real IGZO has those mixed, and in transistors is mostly amorphous.", "conduction_edge_at": "Γ", "valence_edge_at": "0.33 of the way from Γ to Z"}, "cell": {"about": "One neutral dopant in a periodic cell with the undoped lattice, so the dopants form an ordered array, all of them substitutional, with no pairs, clusters or compensating defects. It doesn't show whether so much can be dissolved, or how much of it would be active in a real sample. In particular, one neutral dopant can't form a negative DX centre by taking another's electron.", "formula": "Zn4In3Ga4O16Si", "nearest_dopants_apart_ang": 6.6, "vectors_ang": [[-3.311, 5.734, 0.0], [6.621, 0.0, 0.0], [0.0, -3.823, -8.588]]}, "structure": {"method": "r²SCAN in VASP 6.6.1 (our patched build), on a k-mesh of 4×4×4, shifted off Γ, with our own optimiser. PBEsol first relaxed 6 starts with no symmetry in a cell of 63 atoms: the dopant on its site, with its neighbours moved out or in, with a bond broken in either of two ways, and shaken. r²SCAN then relaxed the lowest few there, each with the symmetry that it nearly had, and the best once more with no symmetry and a bond stretched. The lowest, and up to three others that might be lower at this concentration, were then relaxed in this cell. A form with less symmetry is taken only if it's lower by about 0.03 eV. In r²SCAN, a dopant whose valence differs from the replaced atom's began with a moment, and unless one is given lost it, or was lower without it. A hybrid's own relaxation, which wasn't run, might trap a carrier that this leaves free.", "site": "In site, beside 6 O", "point_group": "3m", "keeps_the_site's_symmetry": true, "dopant's_move_ang": 0.02, "bonds_ang": ["O 1.866", "O 1.866", "O 1.866", "O 1.876", "O 1.876", "O 1.876"], "the_replaced_atom's_bonds_ang": ["O 2.185", "O 2.185", "O 2.185", "O 2.191", "O 2.191", "O 2.191"], "atoms_near_the_dopant_ang": ["Si 0.000 0.000 0.000", "O 0.000 -1.590 0.976", "O 1.377 0.795 0.976", "O -1.377 0.795 0.976", "O 1.374 -0.793 -1.002", "O -1.374 -0.793 -1.002", "O 0.000 1.586 -1.002", "O 0.000 0.000 -3.251"]}, "lattice_strain": {"method": "r²SCAN in VASP 6.6.1 (our patched build): the doped cell's stress, less the undoped cell's and corrected for the plane waves' cutoff and the forces left on its atoms, over the host's stiffness. This is the strain that would free the cell, to first order, averaged over the dopant's orientations. It includes the free carriers' own effect. The bands below are at the undoped lattice, and the gap's further change is the undoped host's under this strain, in r²SCAN.", "known_error": "Against measured lattices, for 17 dopants in Si, Ge, diamond, GaAs, GaSb and two oxides, the median error in the strain over the dopants' density was 0.25 Å³, or 9%, with every sign right, which passed our check. In those oxides, Nb's in SrTiO₃ was 1% too large, and Sn's in In₂O₃ 37% too small. It has no layered host.", "mean_linear_strain_percent": -1.024, "by_axis_percent": {"across c": -1.274, "along c": -0.522}, "linear_strain_over_the_dopants'_density_ang3": -3.34, "gap's_further_change_eV": 0.106}, "bands": {"method": "Each method is a self-consistent run in VASP 6.6.1 (our patched build) on the structure above, with a Gaussian smearing of 0.08 eV and no spin–orbit coupling. Our own script unfolds its orbitals by projecting them on the host's Bloch states. A doped cell's band edge is where most of the weight of the host's edge state has gone, so the dopant's own states may lie in the gap beyond it. Where the dopant splits degenerate states, an edge or valley is the mean of those that fold onto one k-point of the cell. Changes are from the same cell with no dopant, and an edge's own shift is against the mean potential at the cores of the host's atoms beyond the dopant's neighbours. A share on an atom is that of the weight within all the atoms' spheres. Carriers count as free where over half of their orbital (or 35%, if that gives a whole number of them) lies on the host's few states nearest the edge, or nearly all on its nearest dozen, and the edge itself holds some. Two filled orbitals that share one such state evenly count as one. The plane waves reach 430 eV, with the PAW files Ga_d_GW, In_d_GW, O_GW, Si_GW and Zn_GW. The undoped host's Fermi surface for that many carriers comes from fine k-meshes of its primitive cell, in the same method, at 0 K, and gives the rigid bands' values. The unfolded band's shift and slope at 2 pairs of k-points then give the values with the dopant, and those with the same carriers in a uniform background in its place. Those points lie away from the array's Bragg planes, on HSE06's surface for the nearest of 0.5, 1, 2 or 3 carriers in the cell. An ordered array also slows an orbital just by mixing in the host's states that it folds nearby, as a random alloy wouldn't. So the slope is divided by that which the same mixture of up to 14 of the nearest would have in the rigid bands. The Fermi level and the edges keep the array's repulsion between those states, except among nearly level ones, whose mean is taken. The optical mass is ne²/ε₀ωp², with ωp unscreened, so a measured plasma edge lies lower by about √ε∞. It has no enhancement by phonons. None of these functionals has the carriers' dynamical screening, which narrows a real doped crystal's gap, and only the hybrid has part of their exchange. The absorption edge is the lowest vertical transition that the carriers don't block, whether or not it's allowed, with no excitons or band tails. The band that holds no carriers is taken to shift as its edge does. The array folds host states near the conduction edge onto each other, and the dopant's self-consistent potential mixes them. The scattering potential is the root-mean-square matrix element between those that first become nearly level, about 2.69 eV from the edge and 1.12 Å⁻¹ apart, times the cell's volume. Where a second band is nearly level at the same wavevector, the mean includes the element with it too, which may be zero by symmetry. In the Born approximation the rate of scattering between them goes as its square. It isn't a mobility, and says nothing of scattering between other states. It's left out where the dopant mixes them strongly with further levels.", "known_error": "The masses missed our check against measured plasma energies: for 10 pairs of host and dopant, HSE06's median error was 32%, and the meta-GGAs' 19 to 34%. In HSE06, Mo in In₂O₃ got no mass, and counts as a miss. P in Ge was within 1%, Sn in In₂O₃ about 10% too light, C in GaAs 45% too heavy, and Nb in SrTiO₃ 65% too light. Two labs' masses for Al in ZnO themselves differ by a factor of 1.8. The rise of the absorption edge, or of the Fermi level over the valence edge, missed our check: for 10 donors in oxides and GaN, HSE06's was always above the measured one, by a median of 0.24 eV, or 82%, and the meta-GGAs' by 0.23 to 0.29 eV. It had the right order in 39 of the 41 pairs of one lab's samples that differ by over 0.05 eV. The gap's narrowing by carriers missed our check: for Si in β-Ga₂O₃ and Zn in GaAs, HSE06 gave only about 12% of that inferred from measurements, and the meta-GGAs about 5%. In our tests on F in ZnO and Al in Si, a cutoff of 620 eV with finer grids moved the meta-GGAs' change of gap, Fermi level and mass by at most 1%. For Al in 54 atoms of Si, a finer k-mesh moved HSE06's by 3%, 1% and under 1%. The array's shape matters. For 147 dopants in two shapes of cell, scaled to one concentration, r²SCAN's change of gap differed by a median of 0.012 eV (28% of it), and for one in ten by over 0.04 eV, or more than its own size. Between two shapes of cell, for 120 donors and acceptors in r²SCAN, the dopant's effect on the Fermi level differed by a median of 0.006 eV (2% of its depth), and for one in ten by over 0.04 eV (9%). Its effect on the mass differed by under 4% of the mass for nine in ten. ", "HSE06, a screened hybrid": {"k_mesh": "3×3×3, through Γ", "spin": "It was run without spin.", "outcome": "Each dopant gives 1 free electron to the host's conduction band, or 3.1×10²¹ cm⁻³.", "undoped_gap_eV": 2.996, "gap_change_eV": -0.575, "conduction_edge": {"shift_eV": -0.458, "weight_kept_percent": 94, "on_the_dopant_percent": 3.9}, "valence_edge": {"shift_eV": 0.117, "weight_kept_percent": 92, "on_the_dopant_percent": 0.0}, "free_electrons": {"with_the_dopant": {"fermi_level_above_the_conduction_edge_eV": 2.039, "fermi_level_above_the_valence_edge_eV": 4.461, "absorption_edge's_rise_eV": 1.467, "optical_mass_in_electron_masses": 0.66, "unscreened_plasma_energy_eV": 2.53}, "undoped_in_a_uniform_background": {"gap_change_eV": -0.244, "fermi_level_above_the_conduction_edge_eV": 2.116, "absorption_edge's_rise_eV": 1.874, "optical_mass_in_electron_masses": 0.607, "unscreened_plasma_energy_eV": 2.64}, "undoped_with_rigid_bands": {"fermi_level_above_the_conduction_edge_eV": 2.006, "absorption_edge's_rise_eV": 2.008, "optical_mass_in_electron_masses": 0.634, "optical_mass_by_axis": {"across c": 0.532}, "unscreened_plasma_energy_eV": 2.58, "states_at_the_fermi_level_per_eV_cm3": 3.2e+21}}, "band_at_the_fermi_surface": {"slope_over_the_undoped_band's": 0.96, "at_each_pair_of_k_points": [0.96, 0.96], "with_only_the_seven_nearest_put_down_to_the_array": 0.96, "with_the_array's_own_slowing": 0.94, "weight_kept_percent": 85, "on_the_dopant_percent": 2.1, "mostly_in_its_shell": "s", "on_the_replaced_atom_when_undoped_percent": 5.7}, "scattering_potential_for_electrons_eV_ang3": 19.0}, "r²SCAN, a meta-GGA": {"k_mesh": "6×6×6, shifted off Γ", "spin": "It was run without spin.", "outcome": "Each dopant gives 1 free electron to the host's conduction band, or 3.1×10²¹ cm⁻³.", "undoped_gap_eV": 1.748, "gap_change_eV": -0.295, "conduction_edge": {"shift_eV": -0.206, "weight_kept_percent": 94, "on_the_dopant_percent": 3.6}, "valence_edge": {"shift_eV": 0.089, "weight_kept_percent": 93, "on_the_dopant_percent": 0.0}, "free_electrons": {"with_the_dopant": {"fermi_level_above_the_conduction_edge_eV": 1.925, "fermi_level_above_the_valence_edge_eV": 3.379, "absorption_edge's_rise_eV": 1.632, "optical_mass_in_electron_masses": 0.715, "unscreened_plasma_energy_eV": 2.43}, "undoped_in_a_uniform_background": {"gap_change_eV": -0.003, "fermi_level_above_the_conduction_edge_eV": 1.997, "absorption_edge's_rise_eV": 1.996, "optical_mass_in_electron_masses": 0.653, "unscreened_plasma_energy_eV": 2.55}, "undoped_with_rigid_bands": {"fermi_level_above_the_conduction_edge_eV": 1.979, "absorption_edge's_rise_eV": 1.981, "optical_mass_in_electron_masses": 0.655, "optical_mass_by_axis": {"across c": 0.56}, "unscreened_plasma_energy_eV": 2.54, "states_at_the_fermi_level_per_eV_cm3": 3.4e+21}}, "band_at_the_fermi_surface": {"slope_over_the_undoped_band's": 0.92, "at_each_pair_of_k_points": [0.92, 0.91], "with_only_the_seven_nearest_put_down_to_the_array": 0.91, "with_the_array's_own_slowing": 0.9, "weight_kept_percent": 86, "on_the_dopant_percent": 1.9, "mostly_in_its_shell": "s", "on_the_replaced_atom_when_undoped_percent": 6.0}, "scattering_potential_for_electrons_eV_ang3": 13.0}, "TASK, a meta-GGA made for band gaps": {"k_mesh": "6×6×6, shifted off Γ", "spin": "It was run without spin.", "outcome": "Each dopant gives 1 free electron to the host's conduction band, or 3.1×10²¹ cm⁻³.", "undoped_gap_eV": 2.669, "gap_change_eV": -0.37, "conduction_edge": {"shift_eV": -0.289, "weight_kept_percent": 94, "on_the_dopant_percent": 3.4}, "valence_edge": {"shift_eV": 0.081, "weight_kept_percent": 93, "on_the_dopant_percent": 0.0}, "free_electrons": {"with_the_dopant": {"fermi_level_above_the_conduction_edge_eV": 1.837, "fermi_level_above_the_valence_edge_eV": 4.137, "absorption_edge's_rise_eV": 1.47, "optical_mass_in_electron_masses": 0.713, "unscreened_plasma_energy_eV": 2.43}, "undoped_in_a_uniform_background": {"gap_change_eV": -0.074, "fermi_level_above_the_conduction_edge_eV": 1.933, "absorption_edge's_rise_eV": 1.862, "optical_mass_in_electron_masses": 0.646, "unscreened_plasma_energy_eV": 2.56}, "undoped_with_rigid_bands": {"fermi_level_above_the_conduction_edge_eV": 1.899, "absorption_edge's_rise_eV": 1.901, "optical_mass_in_electron_masses": 0.652, "optical_mass_by_axis": {"across c": 0.548}, "unscreened_plasma_energy_eV": 2.55, "states_at_the_fermi_level_per_eV_cm3": 3.3e+21}}, "band_at_the_fermi_surface": {"slope_over_the_undoped_band's": 0.91, "at_each_pair_of_k_points": [0.92, 0.91], "with_only_the_seven_nearest_put_down_to_the_array": 0.91, "with_the_array's_own_slowing": 0.89, "weight_kept_percent": 85, "on_the_dopant_percent": 1.8, "mostly_in_its_shell": "s", "on_the_replaced_atom_when_undoped_percent": 5.8}, "scattering_potential_for_electrons_eV_ang3": 18.0}, "LAK, a meta-GGA made for gaps and bonding": {"k_mesh": "6×6×6, shifted off Γ", "spin": "It was run without spin.", "outcome": "Each dopant gives 1 free electron to the host's conduction band, or 3.1×10²¹ cm⁻³.", "undoped_gap_eV": 1.981, "gap_change_eV": -0.296, "conduction_edge": {"shift_eV": -0.207, "weight_kept_percent": 94, "on_the_dopant_percent": 3.7}, "valence_edge": {"shift_eV": 0.09, "weight_kept_percent": 93, "on_the_dopant_percent": 0.0}, "free_electrons": {"with_the_dopant": {"fermi_level_above_the_conduction_edge_eV": 1.894, "fermi_level_above_the_valence_edge_eV": 3.579, "absorption_edge's_rise_eV": 1.6, "optical_mass_in_electron_masses": 0.701, "unscreened_plasma_energy_eV": 2.46}, "undoped_in_a_uniform_background": {"gap_change_eV": 0.034, "fermi_level_above_the_conduction_edge_eV": 1.961, "absorption_edge's_rise_eV": 1.998, "optical_mass_in_electron_masses": 0.641, "unscreened_plasma_energy_eV": 2.57}, "undoped_with_rigid_bands": {"fermi_level_above_the_conduction_edge_eV": 1.952, "absorption_edge's_rise_eV": 1.954, "optical_mass_in_electron_masses": 0.642, "optical_mass_by_axis": {"across c": 0.554}, "unscreened_plasma_energy_eV": 2.57, "states_at_the_fermi_level_per_eV_cm3": 3.4e+21}}, "band_at_the_fermi_surface": {"slope_over_the_undoped_band's": 0.92, "at_each_pair_of_k_points": [0.92, 0.91], "with_only_the_seven_nearest_put_down_to_the_array": 0.91, "with_the_array's_own_slowing": 0.9, "weight_kept_percent": 86, "on_the_dopant_percent": 2.0, "mostly_in_its_shell": "s", "on_the_replaced_atom_when_undoped_percent": 5.9}, "scattering_potential_for_electrons_eV_ang3": 17.0}}, "run_times": ["PBEsol relaxation of a doped cell in VASP, 6 runs (63 atoms): 283 to 642 s each on 8 vCPUs (AMD EPYC, Intel Xeon).", "r²SCAN relaxation of a doped cell in VASP, 5 runs (63 atoms): 1,121 to 3,777 s each on 32 vCPUs (AMD EPYC).", "r²SCAN relaxation of a doped cell in VASP (28 atoms): 1,113 s on 8 vCPUs (Intel Xeon).", "r²SCAN bands of the doped cell in VASP (28 atoms): 353 s on 16 vCPUs (AMD EPYC).", "r²SCAN stress of the doped cell in VASP (28 atoms): 555 s on 16 vCPUs (AMD EPYC).", "r²SCAN stress of the undoped cell in VASP (28 atoms): 1,023 s on 16 vCPUs (AMD EPYC).", "r²SCAN bands of the undoped cell in VASP (28 atoms): 681 s on 16 vCPUs (AMD EPYC).", "r²SCAN bands of the undoped cell with carriers in a uniform background in VASP (28 atoms): 618 s on 16 vCPUs (AMD EPYC).", "TASK bands of the doped cell in VASP (28 atoms): 678 s on 16 vCPUs (AMD EPYC).", "TASK bands of the undoped cell in VASP (28 atoms): 800 s on 16 vCPUs (Intel Xeon).", "TASK bands of the undoped cell with carriers in a uniform background in VASP (28 atoms): 610 s on 16 vCPUs (AMD EPYC).", "LAK bands of the doped cell in VASP (28 atoms): 323 s on 16 vCPUs (Intel Xeon).", "LAK bands of the undoped cell in VASP (28 atoms): 643 s on 16 vCPUs (AMD EPYC).", "LAK bands of the undoped cell with carriers in a uniform background in VASP (28 atoms): 654 s on 16 vCPUs (AMD EPYC).", "HSE06 bands of the doped cell in VASP (28 atoms): 2,201 s on 32 vCPUs (AMD EPYC).", "HSE06 bands of the undoped cell in VASP (28 atoms): 2,366 s on 32 vCPUs (AMD EPYC).", "HSE06 bands of the undoped cell with carriers in a uniform background in VASP (28 atoms): 2,464 s on 32 vCPUs (AMD EPYC)."]}